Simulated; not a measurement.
{"formula": "Fe5Al", "space_group": "Cmmm", "property": "magnetic ground state among collinear orders", "method": {"name": "r²SCAN", "program": "dft", "known_error": "On metals of V to Ni other than oxides and halides in our tests, it told rightly whether a magnet has a net moment or is an antiferromagnet in 82 of 96, made strong magnets' net moments 14% too large on average, and gave moments to 13 of 22 that have no magnetic order. Its competing phases and elements may have used any of our builds. Put on one zero, their energies agreed within 0.13 meV per atom in nine of ten, but about one magnetic run in fifty ended in another state."}, "notes": ["The moments are spins alone, and a site's is that within a sphere whose radius is about 0.4 of its atom's shortest bond.", "A label such as Fe1 counts that element's sites, in the structure's order.", "Moments that are too large can reverse the polarisation's sign, as they do in iron.", "r²SCAN puts the magnetic metals Cr, Fe and Co too low in energy beside many of their compounds, so one that has been made can seem unstable, most of all where that element is among its competing phases.", "In our tests r²SCAN made most magnetic metals' net moments too large, a few by over half. A weak moment can be several times too large, and even a large one may not be real."], "caution": "Some of these results are doubtful; see the notes after them.", "structure": {"cell": {"a": 3.038, "b": 11.874, "c": 4.013}, "sites": [["Fe", "2a", 0, 0, 0], ["Fe", "4i", 0, 0.3355, 0], ["Fe", "4j", 0, 0.1701, 0.5], ["Al", "2c", 0.5, 0, 0.5]], "relaxed_in": "r²SCAN", "starting_structure": "a calculated one from the Alexandria database"}, "values": {"magnetic_order": "ferromagnetic", "kind_of_order_is_decided_in_this_method": true, "net_moment_μB_per_formula_unit": 12.82, "magnetisation_T": 2.06, "site_moments_μB": {"Fe1": 2.56, "Fe2": 2.78, "Fe3": 2.74, "Al": -0.14}, "spin_polarisation_at_fermi_level_percent": -50, "list_of_orders": [{"order": "parallel spins", "energy_meV_per_magnetic_atom": 0}, {"order": "spins opposed in none of the Fe3–Fe3 pairs at 2.43 Å, half of the Fe1–Fe2 pairs at 2.47 Å, none of the Fe2–Fe3 pairs at 2.52 Å and none of the Fe2–Fe2 pairs at 2.54 Å", "energy_meV_per_magnetic_atom": 87}, {"order": "spins opposed in none of the Fe3–Fe3 pairs at 2.43 Å, none of the Fe1–Fe2 pairs at 2.47 Å, half of the Fe2–Fe3 pairs at 2.52 Å and none of the Fe2–Fe2 pairs at 2.54 Å", "energy_meV_per_magnetic_atom": 127}, {"order": "spins opposed in all of the Fe3–Fe3 pairs at 2.43 Å, none of the Fe1–Fe2 pairs at 2.47 Å, none of the Fe2–Fe3 pairs at 2.52 Å and all of the Fe2–Fe2 pairs at 2.54 Å", "energy_meV_per_magnetic_atom": 139}]}, "ground_state": {"method": "r²SCAN", "program": "dft", "energy_above_hull_meV_per_atom": 40}, "notes_on_the_results": {"notes": ["By their coarse meshes of k-points, the list's energies can be several meV off.", "The polarisation is averaged over about 0.1 eV, and is negative since it favours the minority spin.", "The crystal lies 40 meV per atom above another structure of this formula, one built by analogy with a form of Fe₄GaAl, in space group C2/m.", "This is the lowest state found from 28 collinear starts. The list's distances and energies, per Fe, are from rougher runs with fewer k-points, on the structure relaxed from parallel spins. With the two compared states relaxed and with the full k-points, the best other state lies 82 meV per Fe higher. The list leaves out further states, from +153 up."]}}